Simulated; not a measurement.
{"formula": "GdFe3(BO3)4", "space_group": "R32", "property": "phonon spectrum", "method": {"name": "harmonic phonons by finite displacements in r²SCAN+U", "program": "Our DFT code for the forces and phonopy 4.13 for the interpolation, with our own scripts for the force constants and sums", "known_error": "In our tests of r²SCAN, 11 of 136 crystals with a measured structure had an imaginary mode, and in 7 crystals whose lowest mode was at 20i to 73i cm⁻¹, VASP's lay within 9 cm⁻¹ of it."}, "notes": ["The LO–TO splitting is from Born charges and ε∞ found by perturbation theory in our DFT code with PBEsol+U, on the crystal as relaxed in PBEsol+U, with a U of 3.5 eV on Fe, so the longitudinal modes and the highest frequency are less sure than the rest.", "The optical frequencies at Γ are without the shift of the longitudinal modes.", "The zone's boundary is listed only where a wave doubles the cell.", "A negative frequency is an imaginary one.", "Wavevectors q are in the reciprocal axes of the conventional cell. After ≡ comes the shortest equivalent one.", "The remaining notes are on the crystal's structure and ground state.", "In our tests on oxides, the gap in r²SCAN with a U missed measured ones by 0.5 eV on average, and was about as often too wide as too narrow.", "r²SCAN+U can choose the wrong magnetic order, or give one to a crystal that really has none."], "caution": "Some of these results are doubtful; see the notes after them.", "structure": {"cell": {"a": 9.578, "c": 7.6}, "sites": [["Gd", "3a", 0, 0, 0], ["Fe", "9d", 0.5488, 0, 0], ["B", "3b", 0, 0, 0.5], ["B", "9e", 0.4489, 0, 0.5], ["O", "9e", 0.5923, 0, 0.5], ["O", "9e", 0.8562, 0, 0.5], ["O", "18f", 0.0237, 0.2112, 0.1826]], "relaxed_in": "r²SCAN+U (U = 2.5 eV on Fe)", "starting_structure": "a measured one from the Crystallography Open Database"}, "values": {"has_imaginary_modes": true, "most_imaginary_frequency_cm-1": -26, "most_imaginary_at": "q = (1, 0, 0)", "highest_frequency_cm-1": 1409, "optical_frequencies_at_gamma_cm-1": [43, 85, 85, 158, 158, 159, 177, 190, 192, 192, 198, 229, 229, 250, 262, 262, 270, 270, 279, 303, 309, 309, 343, 343, 364, 384, 384, 388, 388, 393, 437, 437, 470, 577, 577, 623, 626, 626, 631, 664, 664, 681, 729, 729, 736, 955, 968, 968, 987, 1216, 1216, 1238, 1238, 1250, 1276, 1295, 1295], "highest_longitudinal_frequency_at_gamma_cm-1": 1398, "frequencies_at_zone_boundary_cm-1": {"q = (0, 1/2, 1) ≡ (1/2, 1/2, 0)": [32, 53, 94, 120, 134, 151, 166, 182, 184, 204, 205, 211, 232, 237, 245, 246, 252, 254, 270, 285, 292, 292, 307, 308, 330, 333, 338, 355, 360, 371, 375, 399, 403, 410, 431, 471, 588, 590, 603, 618, 630, 652, 660, 661, 684, 723, 738, 744, 964, 972, 974, 984, 1210, 1211, 1228, 1261, 1270, 1290, 1298, 1409], "q = (1/2, 0, 1/2)": [46, 67, 106, 118, 120, 134, 148, 161, 185, 189, 196, 213, 220, 223, 236, 241, 242, 250, 275, 276, 277, 283, 308, 310, 321, 335, 337, 362, 371, 383, 384, 394, 396, 432, 448, 463, 580, 593, 612, 618, 629, 640, 659, 667, 713, 715, 736, 747, 956, 972, 978, 980, 1214, 1229, 1236, 1251, 1259, 1286, 1306, 1350], "q = (0, 0, 3/2) ≡ (0, 1, 1/2)": [89, 100, 100, 125, 125, 153, 153, 175, 192, 201, 201, 224, 234, 234, 246, 246, 266, 266, 283, 286, 286, 296, 315, 328, 331, 331, 337, 356, 356, 366, 366, 381, 381, 455, 455, 466, 583, 583, 586, 627, 627, 647, 661, 661, 702, 702, 734, 747, 959, 979, 979, 986, 1206, 1206, 1212, 1254, 1254, 1334, 1356, 1356]}, "dispersion_cm-1": {"(ζ, 0, 0)": {"ζ = 0": [0, 0, 0, 43, 85, 93, 158, 158, 159, 177, 190, 192, 194, 198, 229, 230, 250, 262, 265, 270, 279, 282, 303, 309, 323, 343, 349, 364, 384, 386, 388, 393, 437, 437, 470, 473, 577, 577, 623, 626, 626, 631, 664, 668, 681, 729, 730, 736, 955, 968, 968, 987, 1216, 1234, 1238, 1250, 1266, 1276, 1295, 1398], "ζ = 3/4*": [21, 82, 91, 109, 135, 151, 168, 174, 184, 200, 208, 221, 227, 235, 241, 246, 256, 258, 267, 280, 289, 292, 306, 317, 320, 332, 344, 351, 359, 367, 381, 393, 401, 418, 444, 477, 575, 590, 597, 620, 634, 650, 661, 667, 684, 724, 730, 753, 960, 973, 978, 983, 1205, 1215, 1225, 1258, 1265, 1290, 1321, 1396], "ζ = 1": [-26, 92, 97, 110, 139, 164, 168, 176, 187, 193, 201, 221, 231, 231, 240, 250, 258, 260, 273, 276, 290, 299, 300, 318, 322, 327, 348, 356, 358, 363, 373, 388, 396, 413, 462, 476, 573, 590, 592, 623, 637, 651, 663, 663, 685, 725, 729, 755, 958, 973, 978, 986, 1205, 1212, 1221, 1253, 1262, 1288, 1327, 1402], "ζ = 3/2": [32, 53, 94, 120, 134, 151, 166, 182, 184, 204, 205, 211, 232, 237, 245, 246, 252, 254, 270, 285, 292, 292, 307, 308, 330, 333, 338, 355, 360, 371, 375, 399, 403, 410, 431, 471, 588, 590, 603, 618, 630, 652, 660, 661, 684, 723, 738, 744, 964, 972, 974, 984, 1210, 1211, 1228, 1261, 1270, 1290, 1298, 1409]}, "(ζ, ζ, 0)": {"ζ = 0": [0, 0, 0, 43, 85, 93, 158, 158, 159, 177, 190, 192, 194, 198, 229, 230, 250, 262, 265, 270, 279, 282, 303, 309, 323, 343, 349, 364, 384, 386, 388, 393, 437, 437, 470, 473, 577, 577, 623, 626, 626, 631, 664, 668, 681, 729, 730, 736, 955, 968, 968, 987, 1216, 1234, 1238, 1250, 1266, 1276, 1295, 1398], "ζ = 1/3*": [31, 58, 81, 110, 120, 142, 173, 176, 185, 197, 202, 211, 212, 226, 235, 245, 258, 259, 268, 278, 283, 292, 302, 304, 328, 334, 347, 349, 368, 371, 381, 399, 409, 430, 430, 472, 585, 592, 607, 621, 628, 644, 662, 663, 683, 725, 736, 742, 959, 971, 978, 982, 1212, 1216, 1229, 1260, 1272, 1285, 1298, 1405], "ζ = 1/2": [32, 53, 94, 120, 134, 151, 166, 182, 184, 204, 205, 211, 232, 237, 245, 246, 252, 254, 270, 285, 292, 292, 307, 308, 330, 333, 338, 355, 360, 371, 375, 399, 403, 410, 431, 471, 588, 590, 603, 618, 630, 652, 660, 661, 684, 723, 738, 744, 964, 972, 974, 984, 1210, 1211, 1228, 1261, 1270, 1290, 1298, 1409]}, "(0, 0, ζ)": {"ζ = 0": [0, 0, 0, 57, 85, 85, 158, 158, 165, 177, 192, 192, 192, 203, 229, 229, 258, 262, 262, 270, 270, 303, 309, 309, 316, 343, 343, 381, 384, 384, 388, 388, 437, 437, 445, 470, 577, 577, 623, 626, 626, 631, 664, 664, 720, 729, 729, 767, 955, 968, 968, 987, 1216, 1216, 1238, 1238, 1250, 1278, 1295, 1295], "ζ = 3/4*": [49, 88, 96, 101, 122, 159, 170, 179, 185, 194, 198, 209, 218, 237, 238, 242, 250, 255, 256, 276, 284, 298, 299, 306, 328, 334, 341, 354, 356, 365, 388, 396, 402, 424, 451, 474, 566, 590, 598, 623, 633, 649, 665, 668, 694, 725, 730, 766, 959, 972, 975, 984, 1204, 1215, 1232, 1260, 1263, 1273, 1316, 1373], "ζ = 1": [-26, 92, 97, 110, 139, 164, 168, 176, 187, 193, 201, 221, 231, 231, 240, 250, 258, 260, 273, 276, 290, 299, 300, 318, 322, 327, 348, 356, 358, 363, 373, 388, 396, 413, 462, 476, 573, 590, 592, 623, 637, 651, 663, 663, 685, 725, 729, 755, 958, 973, 978, 986, 1205, 1212, 1221, 1253, 1262, 1288, 1327, 1402], "ζ = 3/2": [89, 100, 100, 125, 125, 153, 153, 175, 192, 201, 201, 224, 234, 234, 246, 246, 266, 266, 283, 286, 286, 296, 315, 328, 331, 331, 337, 356, 356, 366, 366, 381, 381, 455, 455, 466, 583, 583, 586, 627, 627, 647, 661, 661, 702, 702, 734, 747, 959, 979, 979, 986, 1206, 1206, 1212, 1254, 1254, 1334, 1356, 1356]}}, "density_of_states": {"bin_width_cm-1": 100, "percent_of_modes": [5, 13, 19, 17, 6, 4, 11, 6, 0, 7, 0, 0, 10, 3, 0], "percent_imaginary": "<0.1"}, "mean_frequency_cm-1": null, "zero_point_energy_meV_per_atom": null, "vibrational_entropy_J_per_K_mol_atoms": null, "isochoric_heat_capacity_J_per_K_mol_atoms": null}, "measured": ["Measured: highest zone-centre phonon 1302 cm⁻¹ (powder, IR absorption in KBr).", "Measured: highest zone-centre phonon 1280 cm⁻¹ (295 K, polarized Raman scattering)."], "ground_state": {"method": "r²SCAN+U", "program": "our DFT code", "energy_above_hull_meV_per_atom": 10, "magnetic_order": "antiferromagnetic"}, "notes_on_the_results": {"notes": ["The force constants are from frozen waves at 4 distinct wavevectors, on a superlattice that is at least 12 Å across. One more wave was calculated, where the interpolation was imaginary.", "There are imaginary modes at 1 of the 5 wavevectors that were calculated. The lowest calculated mode is 26i cm⁻¹ at q = (1, 0, 0), a wave that triples the cell. It has 80% of its kinetic energy on O and 14% on Fe. O moves furthest. So the crystal would distort at 0 K, unless zero-point motion prevents it. Heat can make such a structure stable, which harmonic phonons can't show.", "The sums over the modes don't count as values, since they need every mode to be real. With every imaginary mode taken as a real one of the same size, the sums over the zone give a mean frequency of 524 cm⁻¹, a zero-point energy of 97.4 meV per atom, and at 298 K an entropy of 15.2 and a heat capacity of 15.8 J/(K·mol of atoms). The lowest gap in the spectrum runs from 477 to 566 cm⁻¹.", "The forces are those of its calculated antiferromagnetic order at 0 K.", "The dispersion's lines are in the reciprocal axes of the conventional cell, and run from Γ up to the wave that doubles the primitive cell. A point with * is interpolated, which is least sure for the lowest branches, and can make a real mode imaginary. At ζ = 0 the longitudinal modes have their shift for that direction. Here the interpolation may well make the lowest modes too soft."]}, "run_times": {"this_property": ["Our DFT code, r²SCAN+U single point, 123 runs (spin-polarised): from 27 s (40 atoms, 4×4×4 k-mesh) to 2.5 min (120 atoms, 18 k-points) on 16 vCPUs (AMD EPYC), summing to 2.5 h.", "Our DFT code, PBEsol+U single point (40 atoms, 3×3×3 k-mesh, spin-polarised): 27 s on 4 vCPUs (AMD EPYC).", "Our DFT code, PBEsol+U single point (40 atoms, 108 k-points, spin-polarised): 22 s on 16 vCPUs (AMD EPYC).", "Our DFT code, PBEsol+U relaxation (40 atoms, 3×3×3 k-mesh, spin-polarised, 6 steps): 19 s on 16 vCPUs (AMD EPYC).", "Our DFT code, PBEsol+U single point with band energies, 2 runs (40 atoms, 108 k-points, spin-polarised): 38 s (bands at 27 k-points) and 43 s (bands at 43 k-points) on 16 vCPUs (AMD EPYC).", "Our DFT code, PBEsol+U DFPT permittivity and Born charges with their ground state (40 atoms, 50 k-points, further k-points of its own for the field's response, spin-polarised): 57 s on 16 vCPUs (AMD EPYC).", "phonopy, phonon spectrum and thermal properties from given force constants (20 atoms): 5 s on 4 vCPUs (AMD EPYC).", "phonopy, phonon density of states from given force constants (20 atoms): 4 s on 4 vCPUs (AMD EPYC).", "phonopy, phonon dispersion from given force constants (20 atoms): 2 s on 4 vCPUs (AMD EPYC).", "Together these used 40 vCPU-hours."]}}